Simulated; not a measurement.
{"material": "amorphous Hf₉₅Zr₅ oxide", "family": "amorphous high-κ oxides", "design": {"base": "Hf", "second": "Zr", "second_percent": 5, "third": null, "third_percent": 0, "fourth": null, "fourth_percent": 0, "nitrogen": 0}, "nominal_atomic_percent": {"Hf": 31.67, "O": 66.67, "Zr": 1.67}, "method": "One cell of this glass, which learned potentials quenched from the melt and DFT then relaxed. One cell's values scatter about the glass's. Springs kept the hot anions from pairing. So fast a quench leaves more disorder than a real glass has, and the composition may really crystallise or unmix. VASP then calculated the cells in r²SCAN+rVV10 at one k-point, without spin. A learned potential proposes how the ions follow a strain or a field, and directions in which it slides are pinned. That can leave one cell's modulus a fifth too high. The moduli are Voigt's averages, an upper bound. Neighbours are counted within 1.32 times the cation's usual distance to its three nearest anions, and their means are over the cations. The mean bond length averages each kind of bond's median. The formation energy is from the elements' crystals and molecules, with no correction. The electrons' responses are plain r²SCAN's. The spectrum is of independent electrons on a finer mesh, with the empty bands raised by HSE06's shift. Tauc's line is fitted where α is 30,000 to 200,000 per cm, and no gap is given where it ends well below the cells' lowest transitions. The index is at 633 nm, from ε∞ in a finite field, with that spectrum's dispersion.", "check_against_measurements": {"summary": "Against measurements on dense films and bulk glasses of oxides and oxynitrides, this method's mean error, and its root-mean-square error in a change, were: density 1% low and 5% (45 cases); Young's modulus 18% low and 21% (29 cases); index 1% high and 3% (34 cases); dielectric constant κ 3% low and 37% (76 cases); Tauc gap 13% low and 23% (31 cases, and 1 with no value). Over amorphous materials of all sorts, they were 1% high and 2% for 50 bond lengths, and 1% high and 13% for 53 coordination numbers. No formation energy or thermal conductivity was compared.", "properties": {"density": {"bar": "met", "least_change_taken_as_resolved": "12%"}, "Young's modulus": {"bar": "missed, with an error in a change of 21% (23% among films), against a bar of 11% and 64% for predicting no change", "least_change_taken_as_resolved": "26%"}, "refractive index": {"bar": "missed, with an error in a change of 4.1% among films, against a bar of 3.5% and 19% for predicting no change", "least_change_taken_as_resolved": "7%"}, "dielectric constant κ": {"bar": "missed, with an error in a change of 37% (45% among films), against a bar of 15% and 90% for predicting no change", "least_change_taken_as_resolved": "57%"}, "Tauc gap": {"bar": "missed, with an error in a change of 23%, against a bar of 9% and 39% for predicting no change", "least_change_taken_as_resolved": "26%"}, "mean bond length": {"bar": "missed, with an error in a change of 2.7% among films, against a bar of 2% and 22% for predicting no change", "least_change_taken_as_resolved": "4%"}, "mean coordination number": {"bar": "missed, with an error in a change of 13% (15% among films), against a bar of 10% and 69% for predicting no change", "least_change_taken_as_resolved": "17%"}}}, "atoms_in_the_cell": {"Hf": 32, "O": 66, "Zr": 1}, "density_g_per_cm3": 9.167, "youngs_modulus_gpa": 113.986, "mean_coordination": 6.212, "mean_bond_length_angstrom": 2.097, "formation_energy_ev_per_atom": -3.716, "bulk_modulus_gpa": 82.32, "shear_modulus_gpa": 44.904, "failures": [], "structure_from_the_learned_potential": {"cubic_cell_side_angstrom": 10.786, "positions_angstrom": {"Hf": [[7.035, 10.691, 1.972], [3.307, 6.942, 5.542], [3.192, 6.633, 1.349], [8.321, 4.678, 6.421], [3.926, 0.332, 3.137], [1.193, 8.395, 3.774], [9.26, 7.778, 6.513], [8.578, 1.852, 9.457], [0.511, 2.544, 5.909], [8.577, 8.691, 10.164], [10.068, 2.357, 2.814], [4.079, 3.107, 4.879], [5.766, 7.282, 7.807], [0.91, 2.752, 10.597], [6.767, 3.046, 1.657], [9.324, 5.167, 0.816], [5.344, 5.779, 3.452], [9.348, 10.318, 4.351], [3.075, 5.311, 9.003], [7.224, 1.7, 6.54], [4.141, 9.242, 10.365], [6.265, 9.083, 4.94], [10.367, 10.566, 8.053], [0.906, 5.231, 3.226], [8.393, 7.102, 3.283], [4.476, 1.648, 9.587], [6.427, 6.574, 0.393], [10.627, 5.015, 8.608], [2.689, 10.447, 6.759], [6.203, 4.155, 8.95], [0.894, 10.279, 1.187], [3.717, 3.542, 1.491]], "O": [[1.429, 9.384, 8.071], [2.802, 4.887, 2.75], [10.513, 1.221, 4.526], [10.504, 9.021, 0.129], [2.815, 7.223, 10.164], [5.483, 9.836, 3.226], [2.172, 9.615, 10.584], [4.841, 7.907, 0.902], [5.329, 3.15, 0.219], [7.356, 0.019, 5.396], [4.356, 5.139, 5.131], [8.386, 7.177, 0.929], [4.783, 8.355, 6.047], [2.423, 9.894, 2.566], [4.892, 5.483, 1.441], [5.753, 1.407, 2.413], [6.527, 7.22, 4.253], [7.929, 9.154, 3.33], [4.75, 0.208, 0.216], [8.614, 0.857, 2.874], [2.34, 3.175, 5.776], [10.032, 8.162, 4.54], [7.983, 3.487, 8.156], [10.477, 6.228, 10.283], [10.713, 9.756, 2.876], [3.842, 6.413, 7.419], [2.749, 4.881, 0.239], [3.648, 0.456, 5.07], [1.325, 6.333, 8.226], [9.238, 6.118, 7.651], [1.437, 6.456, 4.762], [8.688, 6.161, 5.117], [8.644, 3.573, 2.127], [0.346, 3.956, 1.488], [3.679, 0.43, 8.28], [1.427, 7.198, 2.157], [9.125, 1.349, 7.435], [7.376, 4.712, 10.714], [0.435, 1.401, 1.463], [8.666, 10.562, 9.331], [7.138, 9.45, 0.502], [9.786, 3.63, 10.066], [5.417, 2.386, 6.07], [4.919, 8.818, 8.684], [3.234, 2.235, 3.048], [4.254, 3.597, 8.656], [1.501, 3.836, 8.958], [9.766, 9.815, 6.28], [3.854, 7.186, 3.492], [7.189, 7.421, 9.39], [7.348, 8.218, 6.636], [1.101, 0.839, 6.879], [5.358, 3.715, 3.15], [8.018, 3.029, 5.348], [10.762, 1.234, 9.631], [9.888, 8.465, 8.44], [9.935, 5.988, 2.603], [10.295, 3.95, 6.864], [2.842, 2.194, 0.141], [6.404, 1.815, 8.754], [7.665, 1.588, 0.514], [5.2, 5.901, 9.538], [0.125, 3.657, 4.156], [6.531, 5.341, 7.271], [2.242, 8.824, 5.433], [7.14, 5.721, 2.37]], "Zr": [[1.004, 8.008, 9.515]]}}, "structure_relaxed_by_dft": {"cubic_cell_side_angstrom": 10.75, "positions_angstrom": {"Hf": [[6.989, 10.672, 1.94], [3.263, 6.927, 5.53], [3.169, 6.609, 1.336], [8.299, 4.664, 6.389], [3.908, 0.342, 3.107], [1.189, 8.393, 3.728], [9.234, 7.749, 6.477], [8.551, 1.829, 9.446], [0.49, 2.519, 5.909], [8.543, 8.647, 10.106], [10.029, 2.347, 2.833], [4.066, 3.095, 4.884], [5.757, 7.245, 7.758], [0.907, 2.755, 10.577], [6.742, 3.076, 1.685], [9.293, 5.154, 0.816], [5.303, 5.773, 3.441], [9.306, 10.287, 4.334], [3.071, 5.284, 8.967], [7.228, 1.694, 6.532], [4.137, 9.219, 10.326], [6.214, 9.074, 4.915], [10.362, 10.525, 8.023], [0.891, 5.214, 3.216], [8.351, 7.099, 3.256], [4.47, 1.641, 9.587], [6.393, 6.545, 0.38], [10.594, 4.999, 8.571], [2.708, 10.395, 6.747], [6.186, 4.127, 8.915], [0.86, 10.274, 1.147], [3.703, 3.527, 1.496]], "O": [[1.456, 9.329, 8.038], [2.802, 4.891, 2.742], [10.498, 1.194, 4.521], [10.451, 8.995, 0.119], [2.831, 7.191, 10.11], [5.449, 9.806, 3.19], [2.166, 9.563, 10.561], [4.827, 7.876, 0.897], [5.318, 3.138, 0.231], [7.34, 0.017, 5.386], [4.327, 5.131, 5.116], [8.348, 7.156, 0.928], [4.737, 8.343, 6.029], [2.392, 9.876, 2.545], [4.868, 5.455, 1.429], [5.724, 1.428, 2.43], [6.487, 7.214, 4.217], [7.883, 9.143, 3.297], [4.747, 0.205, 0.278], [8.563, 0.877, 2.877], [2.325, 3.155, 5.776], [9.976, 8.142, 4.493], [7.955, 3.449, 8.105], [10.449, 6.219, 10.248], [10.66, 9.739, 2.834], [3.836, 6.379, 7.389], [2.728, 4.853, 0.233], [3.68, 0.463, 5.06], [1.326, 6.309, 8.184], [9.188, 6.096, 7.632], [1.409, 6.455, 4.743], [8.647, 6.147, 5.091], [8.635, 3.566, 2.103], [0.357, 3.971, 1.487], [3.688, 0.382, 8.308], [1.403, 7.169, 2.131], [9.156, 1.362, 7.412], [7.355, 4.687, 10.669], [0.439, 1.43, 1.485], [8.632, 10.521, 9.271], [7.107, 9.414, 0.475], [9.758, 3.609, 10.026], [5.429, 2.398, 6.08], [4.947, 8.781, 8.662], [3.207, 2.245, 3.061], [4.236, 3.558, 8.638], [1.496, 3.814, 8.925], [9.751, 9.774, 6.257], [3.816, 7.183, 3.483], [7.179, 7.356, 9.338], [7.321, 8.193, 6.585], [1.132, 0.832, 6.882], [5.337, 3.712, 3.159], [8.036, 2.997, 5.313], [0.003, 1.18, 9.66], [9.868, 8.431, 8.403], [9.888, 5.97, 2.598], [10.26, 3.958, 6.833], [2.836, 2.172, 0.151], [6.399, 1.8, 8.755], [7.638, 1.585, 0.526], [5.178, 5.864, 9.499], [0.127, 3.645, 4.163], [6.507, 5.312, 7.235], [2.214, 8.821, 5.406], [7.109, 5.674, 2.354]], "Zr": [[1.003, 7.969, 9.492]]}}, "run_times": ["melt and quench on the learned potential PET-MAD-S 1.6, 4 runs (99 atoms): 4,427 to 6,131 s each on 4 vCPUs (AMD EPYC).", "r²SCAN+rVV10 relaxation in VASP, 6 runs (99 atoms): 254 to 1,139 s each on 16 vCPUs (AMD EPYC, Intel Xeon).", "r²SCAN response to a field in VASP, 4 runs (99 atoms): 843 to 1,996 s each on 16 vCPUs (AMD EPYC, Intel Xeon).", "r²SCAN+rVV10 force constants in VASP, 4 runs (99 atoms): 534 to 1,005 s each on 16 vCPUs (AMD EPYC, Intel Xeon).", "r²SCAN+rVV10 elastic constants in VASP, 6 runs (99 atoms): 823 to 1,295 s each on 16 vCPUs (AMD EPYC, Intel Xeon).", "HSE06 levels in VASP, 4 runs (99 atoms): 173 to 1,068 s each on 16 vCPUs (AMD EPYC, Intel Xeon).", "r²SCAN optical spectrum in VASP, 4 runs (99 atoms): 512 to 818 s each on 16 vCPUs (AMD EPYC, Intel Xeon).", "melt and quench on the learned potential PET-MAD-S 1.6 (with VASP's single points, to correct its pressure), 2 runs (99 atoms): 7,315 to 7,684 s each on 4 vCPUs (AMD EPYC)."]}